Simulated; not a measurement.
{"material": "amorphous ZrO₂ on InAs", "family": "amorphous insulators on silicon, germanium and other cubic channels", "design": {"channel": "InAs", "host": "Zr", "guest": "Zr", "share": 0.1, "nitrogen": 0}, "what": "one periodic stack of amorphous ZrO₂ and InAs(001), with two interfaces", "formula": "In48Zr50As40O112", "method": "A stack is periodic, with two abrupt interfaces on InAs(001), and has no native oxide, interlayer, hydrogen or fixed charge. Both of the channel's faces end in In. The insulator has just enough extra anions to take the electrons of the faces' cut bonds. The insulator was melted and quenched between the faces by the learned potential PET-MAD, with every mass set to 25 u, under restraints that keep the channel whole, its back bonds free of anions, the anions apart and the film unpolarised. Then r²SCAN relaxed it for up to about eight steps at one k-point, with the channel's inner planes held, and lined up the two sides by the potentials at their atoms. The insulator's edges are medians over 6 cells of the glass alone, which PET-MAD quenched and r²SCAN relaxed. They are from PBE0 with 1/ε∞ of exact exchange, in one snapshot of PET-MAD's zero-point and 300 K vibrations. The channel's edges are HSE06's at r²SCAN's lattice, with the valence edge raised as spin–orbit coupling raises r²SCAN's. The code is our DFT code, but for the channel's lattice and spin–orbit shift and the glass's ε∞, which are VASP's.", "check_against_measurements": {"summary": "This method failed its check, against internal photoemission from one group on 12 channels and photoemission from seven groups on silicon. Between channels, a change in the insulator's conduction edge over the channel's valence edge was 0.68 eV off (root mean square), where 0.5 was allowed and predicting no change gives 0.70. A change of insulator was 0.69 eV off for electrons, against 0.64, and 0.87 for holes, against 0.92. Without silica, both were about twice as far off as predicting no change. Against internal photoemission, the conduction edges of insulators other than silica lay 0.5 eV too low on silicon, on average, and 0.5 eV too high on germanium. Barriers for holes were 0.7 eV too high on average, and Al₂O₃'s and HfO₂'s on silicon 0.9 to 2.3 eV too high. Nine of the alloy channels weren't compared, SiGe among them. The channel's gap, which the barrier for electrons subtracts, is unchecked, as are the density, the permittivity and the bonds.", "properties": {}}, "caveats": ["The potential feels no long-range field, and it sets where the ions near the interface end up, and so the interface's dipole. Melting eight pairs again in r²SCAN moved their mean barriers by up to 0.7 eV, and the standard errors leave that out.", "A stack has a gap if r²SCAN gives it over 0.3 eV at its one k-point. The others are averaged in, and the mean is unsound if they are the majority.", "By our own rule, a cell is partly crystallised if its cations' strongest Bragg peak is over half a perfect crystal's. Glassy ones have 0.15 to 0.4 of it, and some lie between.", "The hybrid's gaps of these glasses can miss those of real films by about 2 eV either way. Silica's is 9.9 eV against a measured 8.9 (Afanas'ev and Stesmans, 2000)."], "this_stack": {"electron_barrier_ev": 3.099, "hole_barrier_ev": 2.113, "r2scan_gap_at_one_k_point_ev": 1.291}, "mean_of_all_stacks": {"electron_barrier_ev": 2.858, "hole_barrier_ev": 2.354, "percent_with_a_gap": 100.0}, "partly_crystallised": false, "strongest_bragg_peak_of_the_cations": 0.258, "mean_atom_of_the_channel_faces": {"bonds_to_insulator_anions": 2.375, "bonds_to_insulator_cations": 0.188, "bonds_along_the_face": 0.0, "share_with_under_four_bonds": 0.062}, "largest_force_left_ev_angstrom": 0.118, "quench_ps": 13.8, "structure_from_learned_potential": {"lattice_angstrom": [[12.219, 0.0, 0.0], [0.0, 12.219, 0.0], [0.0, 0.0, 32.796]], "sites_fractional": [["In", 0.9992, 0.0163, 0.4713], ["In", 0.2305, 0.228, 0.4431], ["In", 0.98, 0.4998, 0.4686], ["In", 0.2265, 0.7179, 0.4624], ["In", 0.5053, 0.0089, 0.4719], ["In", 0.7909, 0.2435, 0.4745], ["In", 0.5371, 0.5136, 0.4664], ["In", 0.7617, 0.7602, 0.4671], ["As", 0.1147, 0.3862, 0.4175], ["As", 0.3933, 0.1202, 0.4151], ["As", 0.1227, 0.8752, 0.4231], ["As", 0.3839, 0.6185, 0.4222], ["As", 0.6435, 0.3661, 0.424], ["As", 0.8821, 0.1258, 0.4157], ["As", 0.62, 0.8759, 0.4217], ["As", 0.8712, 0.6275, 0.4195], ["In", 0.9994, 0.252, 0.3701], ["In", 0.2489, 0.9926, 0.3733], ["In", 0.0022, 0.7528, 0.3737], ["In", 0.2544, 0.5029, 0.3725], ["In", 0.5127, 0.2609, 0.3723], ["In", 0.7476, 0.9986, 0.3736], ["In", 0.4999, 0.7514, 0.3735], ["In", 0.7487, 0.4977, 0.3732], ["As", 0.125, 0.125, 0.326], ["As", 0.375, 0.375, 0.326], ["As", 0.125, 0.625, 0.326], ["As", 0.375, 0.875, 0.326], ["As", 0.625, 0.125, 0.326], ["As", 0.875, 0.375, 0.326], ["As", 0.625, 0.625, 0.326], ["As", 0.875, 0.875, 0.326], ["In", 0.0, 0.0, 0.2794], ["In", 0.25, 0.25, 0.2794], ["In", 0.0, 0.5, 0.2794], ["In", 0.25, 0.75, 0.2794], ["In", 0.5, 0.0, 0.2794], ["In", 0.75, 0.25, 0.2794], ["In", 0.5, 0.5, 0.2794], ["In", 0.75, 0.75, 0.2794], ["As", 0.125, 0.375, 0.2329], ["As", 0.375, 0.125, 0.2329], ["As", 0.125, 0.875, 0.2329], ["As", 0.375, 0.625, 0.2329], ["As", 0.625, 0.375, 0.2329], ["As", 0.875, 0.125, 0.2329], ["As", 0.625, 0.875, 0.2329], ["As", 0.875, 0.625, 0.2329], ["In", 0.0, 0.25, 0.1863], ["In", 0.25, 0.0, 0.1863], ["In", 0.0, 0.75, 0.1863], ["In", 0.25, 0.5, 0.1863], ["In", 0.5, 0.25, 0.1863], ["In", 0.75, 0.0, 0.1863], ["In", 0.5, 0.75, 0.1863], ["In", 0.75, 0.5, 0.1863], ["As", 0.125, 0.125, 0.1397], ["As", 0.375, 0.375, 0.1397], ["As", 0.125, 0.625, 0.1397], ["As", 0.375, 0.875, 0.1397], ["As", 0.625, 0.125, 0.1397], ["As", 0.875, 0.375, 0.1397], ["As", 0.625, 0.625, 0.1397], ["As", 0.875, 0.875, 0.1397], ["In", 0.0003, 0.0003, 0.0927], ["In", 0.2467, 0.257, 0.0949], ["In", 0.9943, 0.5039, 0.0916], ["In", 0.2484, 0.7492, 0.0945], ["In", 0.508, 0.9959, 0.0935], ["In", 0.7604, 0.2426, 0.0935], ["In", 0.4973, 0.503, 0.0921], ["In", 0.7512, 0.7452, 0.093], ["As", 0.1228, 0.3763, 0.0458], ["As", 0.384, 0.1368, 0.0544], ["As", 0.1257, 0.8734, 0.0472], ["As", 0.3665, 0.629, 0.0447], ["As", 0.6424, 0.3803, 0.0503], ["As", 0.8844, 0.1235, 0.0419], ["As", 0.6392, 0.8759, 0.0457], ["As", 0.8671, 0.624, 0.0419], ["In", 0.0289, 0.2341, 0.9965], ["In", 0.2622, 0.0073, 0.0119], ["In", 0.987, 0.7649, 0.0002], ["In", 0.2152, 0.5243, 0.9997], ["In", 0.5342, 0.2352, 0.0111], ["In", 0.7654, 0.9952, 0.9938], ["In", 0.4787, 0.7836, 0.006], ["In", 0.7694, 0.4707, 0.9948], ["O", 0.1872, 0.8693, 0.8313], ["O", 0.3742, 0.9404, 0.511], ["O", 0.8769, 0.8912, 0.4812], ["Zr", 0.0992, 0.7097, 0.6445], ["O", 0.587, 0.6296, 0.6631], ["Zr", 0.929, 0.5054, 0.6525], ["O", 0.0715, 0.8129, 0.7515], ["O", 0.2355, 0.5011, 0.5577], ["O", 0.0793, 0.0037, 0.9105], ["Zr", 0.4051, 0.1648, 0.8728], ["Zr", 0.5647, 0.0256, 0.5674], ["O", 0.4063, 0.7199, 0.7164], ["O", 0.1993, 0.6545, 0.7792], ["Zr", 0.0706, 0.9365, 0.5925], ["O", 0.031, 0.3651, 0.5576], ["Zr", 0.6102, 0.0489, 0.8057], ["O", 0.2594, 0.7494, 0.6591], ["O", 0.5037, 0.308, 0.9572], ["O", 0.8716, 0.1058, 0.5096], ["O", 0.633, 0.638, 0.4936], ["O", 0.3755, 0.5458, 0.6274], ["O", 0.2595, 0.7195, 0.9243], ["O", 0.9621, 0.4857, 0.7129], ["O", 0.9284, 0.8529, 0.8652], ["O", 0.6306, 0.8155, 0.7129], ["O", 0.2838, 0.5701, 0.8628], ["O", 0.0976, 0.5566, 0.6142], ["O", 0.7202, 0.0127, 0.5855], ["O", 0.5759, 0.5278, 0.5768], ["Zr", 0.235, 0.032, 0.5252], ["Zr", 0.6837, 0.483, 0.7963], ["O", 0.0626, 0.8716, 0.6537], ["O", 0.4726, 0.4197, 0.5145], ["Zr", 0.1227, 0.6287, 0.5467], ["O", 0.4281, 0.3371, 0.8616], ["Zr", 0.2403, 0.7565, 0.7294], ["Zr", 0.3408, 0.1761, 0.6119], ["O", 0.2402, 0.7407, 0.5268], ["O", 0.5859, 0.1594, 0.7193], ["O", 0.5345, 0.4241, 0.7808], ["O", 0.9301, 0.6699, 0.6357], ["O", 0.6245, 0.371, 0.6494], ["Zr", 0.8555, 0.0825, 0.6225], ["O", 0.9519, 0.6212, 0.5419], ["O", 0.4369, 0.6639, 0.549], ["Zr", 0.7997, 0.9671, 0.5293], ["O", 0.166, 0.1211, 0.9808], ["O", 0.0255, 0.234, 0.7968], ["O", 0.5632, 0.155, 0.8993], ["O", 0.0955, 0.6808, 0.8605], ["O", 0.873, 0.7019, 0.723], ["O", 0.7157, 0.1086, 0.658], ["O", 0.0286, 0.0788, 0.6209], ["Zr", 0.0454, 0.9453, 0.714], ["O", 0.083, 0.639, 0.9735], ["Zr", 0.5472, 0.3907, 0.9101], ["Zr", 0.7342, 0.1416, 0.8859], ["O", 0.6746, 0.9858, 0.857], ["Zr", 0.4279, 0.6748, 0.6564], ["Zr", 0.5003, 0.8496, 0.745], ["O", 0.0706, 0.7616, 0.5831], ["O", 0.4011, 0.93, 0.9865], ["O", 0.1625, 0.1042, 0.4761], ["O", 0.705, 0.2999, 0.5304], ["Zr", 0.6713, 0.5162, 0.628], ["O", 0.4992, 0.1419, 0.5212], ["O", 0.5604, 0.9048, 0.9207], ["O", 0.0946, 0.1011, 0.7171], ["O", 0.978, 0.9853, 0.7857], ["Zr", 0.2607, 0.7135, 0.8295], ["O", 0.2471, 0.0738, 0.6486], ["Zr", 0.7159, 0.6747, 0.7104], ["Zr", 0.4233, 0.1173, 0.7234], ["O", 0.7993, 0.3969, 0.7725], ["O", 0.4862, 0.1813, 0.812], ["O", 0.5841, 0.8622, 0.7997], ["O", 0.7914, 0.0476, 0.9337], ["O", 0.6058, 0.0893, 0.9877], ["O", 0.4445, 0.5041, 0.9149], ["Zr", 0.2447, 0.4045, 0.8699], ["O", 0.8859, 0.3789, 0.496], ["O", 0.7311, 0.6656, 0.5954], ["Zr", 0.5733, 0.8468, 0.8625], ["O", 0.3407, 0.8225, 0.7806], ["O", 0.4224, 0.8044, 0.6197], ["O", 0.2177, 0.9075, 0.707], ["Zr", 0.4045, 0.4982, 0.5693], ["O", 0.5689, 0.184, 0.5956], ["Zr", 0.3187, 0.9778, 0.8122], ["Zr", 0.7334, 0.5731, 0.8882], ["O", 0.2059, 0.2732, 0.6293], ["O", 0.8923, 0.086, 0.8647], ["O", 0.4989, 0.7027, 0.9538], ["Zr", 0.5423, 0.2846, 0.544], ["Zr", 0.8846, 0.1168, 0.8035], ["O", 0.3522, 0.0883, 0.9274], ["Zr", 0.0016, 0.633, 0.747], ["Zr", 0.7872, 0.0963, 0.7144], ["Zr", 0.4066, 0.66, 0.9099], ["O", 0.4731, 0.0069, 0.7673], ["O", 0.1137, 0.5979, 0.4859], ["O", 0.6831, 0.4848, 0.9393], ["O", 0.7778, 0.5411, 0.6752], ["Zr", 0.4216, 0.3237, 0.7955], ["O", 0.2404, 0.9162, 0.5831], ["O", 0.2596, 0.0911, 0.8532], ["O", 0.8251, 0.4541, 0.6032], ["O", 0.8537, 0.2082, 0.5877], ["O", 0.7255, 0.1733, 0.8249], ["O", 0.2637, 0.1584, 0.557], ["O", 0.4202, 0.7542, 0.8579], ["Zr", 0.1393, 0.3982, 0.5984], ["O", 0.0782, 0.9787, 0.532], ["O", 0.9074, 0.1863, 0.6709], ["O", 0.5436, 0.8495, 0.5555], ["O", 0.4307, 0.1937, 0.6657], ["O", 0.6645, 0.611, 0.7603], ["O", 0.0459, 0.2435, 0.9311], ["O", 0.4544, 0.9965, 0.8486], ["O", 0.2208, 0.4839, 0.9374], ["Zr", 0.1745, 0.2163, 0.7662], ["O", 0.8073, 0.2918, 0.8972], ["Zr", 0.0247, 0.8467, 0.8162], ["O", 0.9024, 0.5387, 0.902], ["Zr", 0.6124, 0.692, 0.551], ["O", 0.6473, 0.9997, 0.5099], ["Zr", 0.9397, 0.3666, 0.9155], ["O", 0.865, 0.2054, 0.7491], ["O", 0.901, 0.8804, 0.966], ["Zr", 0.1411, 0.6154, 0.9166], ["O", 0.2502, 0.3376, 0.8118], ["O", 0.423, 0.0207, 0.6023], ["O", 0.7594, 0.7849, 0.5332], ["O", 0.2602, 0.2649, 0.8989], ["O", 0.4124, 0.332, 0.5844], ["O", 0.6362, 0.4647, 0.8593], ["O", 0.1158, 0.6504, 0.7019], ["O", 0.9068, 0.3816, 0.9741], ["O", 0.0201, 0.3655, 0.6424], ["O", 0.4302, 0.959, 0.6945], ["Zr", 0.9732, 0.5679, 0.8416], ["Zr", 0.9264, 0.9612, 0.9087], ["O", 0.6579, 0.7133, 0.8802], ["O", 0.2685, 0.076, 0.7671], ["O", 0.7504, 0.0296, 0.7694], ["Zr", 0.5912, 0.2186, 0.6572], ["Zr", 0.4977, 0.0259, 0.9476], ["Zr", 0.3169, 0.9272, 0.6514], ["Zr", 0.3757, 0.8186, 0.5583], ["Zr", 0.8662, 0.3465, 0.5589], ["Zr", 0.0709, 0.2053, 0.667], ["O", 0.0777, 0.4477, 0.8755], ["O", 0.8074, 0.5642, 0.8324], ["O", 0.9031, 0.9091, 0.5822], ["O", 0.3452, 0.2584, 0.7448], ["Zr", 0.8794, 0.7288, 0.5779], ["O", 0.9584, 0.6991, 0.8026], ["O", 0.0988, 0.3037, 0.7224], ["O", 0.8882, 0.9803, 0.6942], ["Zr", 0.9514, 0.3576, 0.7553], ["Zr", 0.18, 0.128, 0.9189], ["O", 0.0094, 0.4897, 0.7897]]}, "structure_after_r2scan": {"lattice_angstrom": [[12.219, 0.0, 0.0], [0.0, 12.219, 0.0], [0.0, 0.0, 32.796]], "sites_fractional": [["In", 0.988, 0.018, 0.4711], ["In", 0.225, 0.2326, 0.4457], ["In", 0.9696, 0.504, 0.471], ["In", 0.22, 0.718, 0.4625], ["In", 0.4941, 0.0083, 0.4714], ["In", 0.7813, 0.2432, 0.4744], ["In", 0.5293, 0.513, 0.4661], ["In", 0.7535, 0.7596, 0.4661], ["As", 0.1085, 0.3884, 0.4191], ["As", 0.3854, 0.1234, 0.4157], ["As", 0.118, 0.8757, 0.4234], ["As", 0.378, 0.6189, 0.4223], ["As", 0.6377, 0.3659, 0.4239], ["As", 0.8758, 0.1282, 0.4152], ["As", 0.6132, 0.8766, 0.4213], ["As", 0.8666, 0.6281, 0.419], ["In", 0.9993, 0.2516, 0.3708], ["In", 0.2464, 0.9916, 0.3739], ["In", 0.0009, 0.7514, 0.374], ["In", 0.251, 0.4999, 0.3732], ["In", 0.5093, 0.2585, 0.3725], ["In", 0.7449, 0.9964, 0.374], ["In", 0.4972, 0.7491, 0.3735], ["In", 0.7466, 0.4958, 0.3735], ["As", 0.125, 0.125, 0.326], ["As", 0.375, 0.375, 0.326], ["As", 0.125, 0.625, 0.326], ["As", 0.375, 0.875, 0.326], ["As", 0.625, 0.125, 0.326], ["As", 0.875, 0.375, 0.326], ["As", 0.625, 0.625, 0.326], ["As", 0.875, 0.875, 0.326], ["In", 0.0, 0.0, 0.2794], ["In", 0.25, 0.25, 0.2794], ["In", 0.0, 0.5, 0.2794], ["In", 0.25, 0.75, 0.2794], ["In", 0.5, 0.0, 0.2794], ["In", 0.75, 0.25, 0.2794], ["In", 0.5, 0.5, 0.2794], ["In", 0.75, 0.75, 0.2794], ["As", 0.125, 0.375, 0.2329], ["As", 0.375, 0.125, 0.2329], ["As", 0.125, 0.875, 0.2329], ["As", 0.375, 0.625, 0.2329], ["As", 0.625, 0.375, 0.2329], ["As", 0.875, 0.125, 0.2329], ["As", 0.625, 0.875, 0.2329], ["As", 0.875, 0.625, 0.2329], ["In", 0.0, 0.25, 0.1863], ["In", 0.25, 0.0, 0.1863], ["In", 0.0, 0.75, 0.1863], ["In", 0.25, 0.5, 0.1863], ["In", 0.5, 0.25, 0.1863], ["In", 0.75, 0.0, 0.1863], ["In", 0.5, 0.75, 0.1863], ["In", 0.75, 0.5, 0.1863], ["As", 0.125, 0.125, 0.1397], ["As", 0.375, 0.375, 0.1397], ["As", 0.125, 0.625, 0.1397], ["As", 0.375, 0.875, 0.1397], ["As", 0.625, 0.125, 0.1397], ["As", 0.875, 0.375, 0.1397], ["As", 0.625, 0.625, 0.1397], ["As", 0.875, 0.875, 0.1397], ["In", 0.9984, 0.0014, 0.0922], ["In", 0.247, 0.2565, 0.0942], ["In", 0.9935, 0.5041, 0.0908], ["In", 0.2475, 0.7483, 0.094], ["In", 0.5046, 0.0004, 0.0939], ["In", 0.7567, 0.2452, 0.0922], ["In", 0.4972, 0.5012, 0.0912], ["In", 0.753, 0.7447, 0.0924], ["As", 0.1191, 0.3727, 0.0449], ["As", 0.382, 0.1367, 0.0523], ["As", 0.1232, 0.8729, 0.0475], ["As", 0.3597, 0.621, 0.0448], ["As", 0.6338, 0.3738, 0.0463], ["As", 0.8791, 0.1222, 0.0411], ["As", 0.6387, 0.8814, 0.0484], ["As", 0.866, 0.6216, 0.0399], ["In", 0.0218, 0.2323, 0.9954], ["In", 0.2594, 0.0046, 0.0111], ["In", 0.9891, 0.7634, 0.9989], ["In", 0.2068, 0.5194, 0.9975], ["In", 0.5261, 0.2289, 0.0038], ["In", 0.757, 0.9939, 0.9932], ["In", 0.4761, 0.7817, 0.0139], ["In", 0.7633, 0.4682, 0.9926], ["O", 0.1853, 0.8628, 0.8308], ["O", 0.3627, 0.9399, 0.5099], ["O", 0.8662, 0.8932, 0.4798], ["Zr", 0.0859, 0.7118, 0.6444], ["O", 0.5733, 0.6292, 0.6621], ["Zr", 0.9167, 0.5081, 0.6525], ["O", 0.0635, 0.8124, 0.7521], ["O", 0.2236, 0.5022, 0.5573], ["O", 0.0729, 0.9999, 0.9078], ["Zr", 0.3973, 0.1686, 0.8741], ["Zr", 0.5527, 0.0277, 0.5666], ["O", 0.3959, 0.7212, 0.7141], ["O", 0.2014, 0.6536, 0.7779], ["Zr", 0.0566, 0.9381, 0.592], ["O", 0.0186, 0.3741, 0.5562], ["Zr", 0.5989, 0.055, 0.8035], ["O", 0.2463, 0.7476, 0.6587], ["O", 0.4874, 0.3073, 0.9512], ["O", 0.857, 0.1062, 0.5093], ["O", 0.6246, 0.6382, 0.4926], ["O", 0.3626, 0.5451, 0.6259], ["O", 0.2971, 0.7296, 0.9218], ["O", 0.9486, 0.4863, 0.7128], ["O", 0.9193, 0.8524, 0.864], ["O", 0.6174, 0.8179, 0.7081], ["O", 0.2605, 0.5618, 0.8593], ["O", 0.0853, 0.5592, 0.6141], ["O", 0.7094, 0.017, 0.5841], ["O", 0.5645, 0.5287, 0.5757], ["Zr", 0.2228, 0.0305, 0.524], ["Zr", 0.6713, 0.488, 0.7952], ["O", 0.0529, 0.8745, 0.653], ["O", 0.4617, 0.42, 0.5136], ["Zr", 0.1115, 0.63, 0.5465], ["O", 0.4165, 0.3435, 0.8625], ["Zr", 0.23, 0.7554, 0.7285], ["Zr", 0.3268, 0.1774, 0.61], ["O", 0.2286, 0.742, 0.5268], ["O", 0.5676, 0.1659, 0.7185], ["O", 0.5223, 0.4256, 0.7811], ["O", 0.917, 0.6727, 0.6356], ["O", 0.6137, 0.3728, 0.6486], ["Zr", 0.8414, 0.0878, 0.6205], ["O", 0.9406, 0.6204, 0.5401], ["O", 0.4261, 0.6646, 0.5474], ["Zr", 0.7877, 0.9662, 0.5282], ["O", 0.1595, 0.1161, 0.9803], ["O", 0.0128, 0.2327, 0.7968], ["O", 0.551, 0.1347, 0.8992], ["O", 0.0857, 0.679, 0.8665], ["O", 0.8587, 0.7012, 0.7254], ["O", 0.7033, 0.1102, 0.6577], ["O", 0.0135, 0.0817, 0.6195], ["Zr", 0.0373, 0.9473, 0.7147], ["O", 0.1014, 0.6514, 0.9721], ["Zr", 0.5268, 0.4083, 0.9082], ["Zr", 0.7228, 0.1371, 0.8854], ["O", 0.6655, 0.9821, 0.8541], ["Zr", 0.4151, 0.6743, 0.6547], ["Zr", 0.4867, 0.8571, 0.7394], ["O", 0.0568, 0.7624, 0.5825], ["O", 0.3962, 0.9198, 0.9867], ["O", 0.1525, 0.1036, 0.4747], ["O", 0.6938, 0.3032, 0.5299], ["Zr", 0.6592, 0.5181, 0.6272], ["O", 0.4903, 0.1432, 0.5206], ["O", 0.5195, 0.8733, 0.9139], ["O", 0.0842, 0.1036, 0.7153], ["O", 0.9727, 0.9863, 0.7855], ["Zr", 0.2673, 0.7108, 0.8282], ["O", 0.2341, 0.0743, 0.6467], ["Zr", 0.7024, 0.6775, 0.7094], ["Zr", 0.407, 0.1224, 0.7212], ["O", 0.7846, 0.4028, 0.7702], ["O", 0.472, 0.185, 0.8138], ["O", 0.5803, 0.8681, 0.7919], ["O", 0.7795, 0.0388, 0.9326], ["O", 0.5932, 0.077, 0.9834], ["O", 0.4416, 0.5359, 0.9145], ["Zr", 0.2204, 0.4014, 0.8701], ["O", 0.8738, 0.3805, 0.495], ["O", 0.7189, 0.6678, 0.5946], ["Zr", 0.5647, 0.8467, 0.8523], ["O", 0.3342, 0.8284, 0.7767], ["O", 0.4069, 0.8053, 0.6186], ["O", 0.2068, 0.9082, 0.7062], ["Zr", 0.392, 0.4986, 0.568], ["O", 0.5572, 0.1853, 0.5951], ["Zr", 0.312, 0.9786, 0.8104], ["Zr", 0.7232, 0.5715, 0.8873], ["O", 0.1917, 0.2731, 0.6279], ["O", 0.8793, 0.0827, 0.8639], ["O", 0.5336, 0.6946, 0.9669], ["Zr", 0.5321, 0.2859, 0.5435], ["Zr", 0.8753, 0.1158, 0.8027], ["O", 0.3448, 0.0808, 0.9283], ["Zr", 0.9885, 0.6332, 0.748], ["Zr", 0.7809, 0.098, 0.713], ["Zr", 0.4595, 0.6975, 0.9153], ["O", 0.4603, 0.0146, 0.7651], ["O", 0.1067, 0.5992, 0.4856], ["O", 0.673, 0.482, 0.9377], ["O", 0.7654, 0.5448, 0.6746], ["Zr", 0.4078, 0.3272, 0.7961], ["O", 0.227, 0.9169, 0.5823], ["O", 0.2577, 0.0873, 0.8542], ["O", 0.8135, 0.4585, 0.603], ["O", 0.8426, 0.215, 0.5868], ["O", 0.7125, 0.1743, 0.8248], ["O", 0.2524, 0.1583, 0.5549], ["O", 0.4212, 0.7492, 0.8498], ["Zr", 0.1266, 0.4008, 0.5979], ["O", 0.0657, 0.98, 0.5315], ["O", 0.8938, 0.1882, 0.6703], ["O", 0.5326, 0.8497, 0.5552], ["O", 0.4166, 0.1974, 0.6638], ["O", 0.6472, 0.6157, 0.7592], ["O", 0.0382, 0.2382, 0.9305], ["O", 0.452, 0.9894, 0.8442], ["O", 0.2078, 0.4799, 0.9344], ["Zr", 0.1618, 0.2193, 0.7664], ["O", 0.7965, 0.2838, 0.8981], ["Zr", 0.0214, 0.8471, 0.8164], ["O", 0.8866, 0.5303, 0.9015], ["Zr", 0.6012, 0.6922, 0.5499], ["O", 0.6347, 0.997, 0.5092], ["Zr", 0.9299, 0.3608, 0.9141], ["O", 0.854, 0.2083, 0.749], ["O", 0.8997, 0.8772, 0.965], ["Zr", 0.1733, 0.6341, 0.9159], ["O", 0.2357, 0.3322, 0.812], ["O", 0.41, 0.0218, 0.6004], ["O", 0.7501, 0.7844, 0.532], ["O", 0.2537, 0.2605, 0.8986], ["O", 0.3992, 0.3327, 0.583], ["O", 0.6275, 0.4632, 0.8585], ["O", 0.0997, 0.6525, 0.7017], ["O", 0.901, 0.3782, 0.9735], ["O", 0.0078, 0.3675, 0.6419], ["O", 0.4175, 0.9629, 0.6919], ["Zr", 0.9667, 0.5669, 0.8446], ["Zr", 0.9192, 0.9582, 0.908], ["O", 0.6253, 0.7037, 0.8809], ["O", 0.2522, 0.0778, 0.7673], ["O", 0.7411, 0.0338, 0.7683], ["Zr", 0.5784, 0.2213, 0.6568], ["Zr", 0.486, 0.0073, 0.9435], ["Zr", 0.3009, 0.9273, 0.6498], ["Zr", 0.3651, 0.8194, 0.5574], ["Zr", 0.8537, 0.3529, 0.558], ["Zr", 0.0576, 0.2079, 0.6662], ["O", 0.0543, 0.4261, 0.8711], ["O", 0.7971, 0.5699, 0.832], ["O", 0.8903, 0.9081, 0.5811], ["O", 0.3335, 0.2613, 0.7449], ["Zr", 0.8678, 0.729, 0.5772], ["O", 0.9585, 0.6983, 0.8046], ["O", 0.0847, 0.3055, 0.7223], ["O", 0.881, 0.9809, 0.6949], ["Zr", 0.938, 0.3603, 0.7553], ["Zr", 0.173, 0.1238, 0.9186], ["O", 0.9945, 0.4912, 0.7903]]}, "definitions": "The barrier for holes is the channel's valence edge less the insulator's, and that for electrons is the insulator's conduction edge less the channel's. By our own rule, the glass's valence edge passes over one filled level for every 20 anions, which in oxides usually puts it 0.2 to 0.7 eV under the highest, and with nitrogen can put it further. Its conduction edge passes over up to as many empty levels that are spread over fewer than ten atoms.", "run_times": ["r²SCAN and HSE06 on the channel's crystal in our DFT code (8 atoms): 52 s on 16 vCPUs (AMD EPYC).", "melt, quench and vibrations of the glass with PET-MAD, 6 runs (99 atoms): 888 to 1,535 s each on 4 vCPUs (AMD EPYC, Intel Xeon).", "r²SCAN relaxation of the glass in our DFT code, 6 runs (99 atoms): 70 to 394 s each on 16 vCPUs (AMD EPYC, Intel Xeon).", "levels of the glass in our DFT code, once with HSE06 and twice with dielectric-dependent PBE0, 6 runs (99 atoms): 195 to 486 s each on 16 vCPUs (AMD EPYC, Intel Xeon).", "melt and quench of the insulator on the channel with PET-MAD, 10 runs (250 atoms): 930 to 10,585 s each on 16 vCPUs (AMD EPYC, Intel Xeon).", "r²SCAN relaxation of the stack in our DFT code, 10 runs (250 atoms): 260 to 533 s each on 16 vCPUs (AMD EPYC, Intel Xeon)."]}